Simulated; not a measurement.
{"formula": "YFe5Al", "space_group": "Pnma", "property": "relaxed structure and formation energy", "method": {"name": "r²SCAN", "program": "dft", "known_error": "On magnetic metals in our tests, it missed measured formation enthalpies by 0.08 eV per atom and volumes by 2% on average. Its competing phases and elements may have used any of our builds. Put on one zero, their energies agreed within 0.13 meV per atom in nine of ten, but about one magnetic run in fifty ended in another state."}, "notes": ["A learned potential took the relaxation's first steps, and DFT finished it. No distortion of lower symmetry was looked for, except any that an order of spins or orbitals brings, so the crystal may be unstable against one.", "The hull is built from a list of measured and predicted phases of these elements, in the same method. Most of those were relaxed by a learned potential and then loosely by DFT, which in a few left the potential's cell as it was.", "In our tests the cohesive energies of 22 transition metals missed by 0.4 eV per atom on average, and a compound carries its elements' errors in proportion.", "The states at the Fermi level are averaged over about 0.1 eV.", "A label such as Fe1 counts that element's sites, in the structure's order.", "The formation energy is relative to hcp Y (ferromagnetic in r²SCAN, unlike the real metal; the moments lower that metal by about 40 meV per Y atom), ferromagnetic bcc Fe and fcc Al.", "Our list of phases has no other structure of this formula, so none was compared.", "r²SCAN puts the magnetic metals Cr, Fe and Co too low in energy beside many of their compounds, so one that has been made can seem unstable, most of all where that element is among its competing phases. In our tests, the formation energies of CoSb, Co₂P, Zr₂Co, HfCo₂, FeGe, FeSi and Cr₃Si lay about 0.1 to 0.2 eV per atom above measured ones, but those of Pt's alloys with Cr or Fe (CrPt₃, FePt, FePt₃ and Fe₃Pt) lay about as far below.", "r²SCAN can give a metal moments that are too large, or that the real one lacks, and can choose the wrong order."], "values": {"formation_energy_eV_per_atom": -0.065, "energy_above_hull_meV_per_atom": 72, "cohesive_energy_eV_per_atom": 4.5, "band_gap_eV": 0.0, "states_at_fermi_level_per_eV_per_atom": 0.52, "unenhanced_sommerfeld_coefficient_mJ_per_K2_per_mol_of_atoms": 1.22, "density_g_per_cm3": 6.39, "volume_Å3_per_atom": 14.67, "magnetic_order": "ferromagnetic", "kind_of_order_is_decided_in_this_method": true, "net_moment_μB_per_formula_unit": 11.63, "dimensions_of_bonding": 3, "is_polar": false, "nearest_neighbours_Å": {"Fe–Fe": 2.42, "Fe–Al": 2.67, "Y–Fe": 2.9}, "neighbours": {"Y": "15 Fe at 2.90 to 3.31 Å and 4 Al (1 at 3.18, 1 at 3.23 and 2 at 3.32 Å)", "Fe1": "8 Fe at 2.46 to 3.08 Å, 1 Al at 2.68 Å and 3 Y at 2.90 Å", "Fe2": "7 Fe at 2.43 to 2.57 Å, 2 Al at 2.75 Å and 3 Y (1 at 3.19 and 2 at 3.21 Å) [distorted icosahedron]", "Fe3": "5 Fe (4 at 2.42 to 2.52 and 1 at 3.08 Å), 3 Al (1 at 2.67 and 2 at 2.98 Å) and 3 Y (1 at 2.92 and 2 at 2.95 Å)", "Fe4": "7 Fe at 2.42 to 2.53 Å, 2 Al at 2.70 and 2.71 Å and 3 Y (1 at 3.13, 1 at 3.17 and 1 at 3.31 Å) [icosahedron]", "Al": "10 Fe at 2.67 to 2.98 Å and 4 Y (1 at 3.18, 1 at 3.23 and 2 at 3.32 Å)"}, "lowest_mixture_of_other_formulas": [{"formula": "Fe", "share_of_atoms": 0.714}, {"formula": "YAl", "space_group": "Pbcm", "share_of_atoms": 0.286, "formation_energy_eV_per_atom": -0.479, "structure_is_by_analogy": true}], "energy_above_that_mixture_meV_per_atom": 72}, "structure": {"cell": {"a": 8.057, "b": 4.978, "c": 10.241}, "sites": [["Y", "4c", 0.2388, 0.25, 0.0619], ["Fe", "4c", 0.0849, 0.25, 0.5173], ["Fe", "4c", 0.195, 0.25, 0.7526], ["Fe", "4c", 0.4494, 0.25, 0.6092], ["Fe", "8d", 0.0577, 0.0045, 0.31], ["Al", "4c", 0.351, 0.25, 0.3598]], "relaxed_in": "r²SCAN", "before_relaxation": {"source": "a calculated one from the Alexandria database", "space_group": "Pnma", "cell": {"a": 7.998, "b": 4.883, "c": 10.167}, "sites": [["Y", "4c", 0.239, 0.25, 0.0611], ["Fe", "4c", 0.0867, 0.25, 0.518], ["Fe", "4c", 0.1932, 0.25, 0.7518], ["Fe", "4c", 0.4483, 0.25, 0.6082], ["Fe", "8d", 0.0629, 0.0053, 0.3114], ["Al", "4c", 0.3567, 0.25, 0.3594]]}}, "run_times": {"relaxation_and_ground_state": ["The learned potential PET-OMat, first guess at the structure, which DFT may not use (28 atoms): 9 s on 4 vCPUs (AMD EPYC).", "r²SCAN single point, 37 runs: from 11 s (28 atoms, 45 k-points, spin-polarised) to 2.0 min (28 atoms, 90 k-points, spin-polarised, light settings) on 16 vCPUs, summing to 32 min.", "r²SCAN relaxation, 4 runs (spin-polarised): from 34 s (28 atoms, 108 k-points, 6 steps) to 1.8 min (56 atoms, 48 k-points, 10 steps) on 16 vCPUs, summing to 4.9 min.", "r²SCAN single point with band energies (28 atoms, 240 k-points, bands at 129 k-points, spin-polarised): 3.2 min on 16 vCPUs (Intel Xeon).", "Together these used 11 vCPU-hours."]}}